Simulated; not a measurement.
{"formula": "ZnAs2", "space_group": "P2_1/c", "property": "Seebeck coefficient against doping and temperature", "of": {"carriers": "electrons"}, "method": {"name": "Boltzmann equation at a constant relaxation time, on HSE06's bands with spin–orbit coupling, as our own script fitted them to its levels and r²SCAN's", "program": "The DFT code and BoltzTraP2 26.3.1", "known_error": "In our tests on 16 doped crystals with gaps under 1 eV in r²SCAN, it missed 66 measured coefficients by 20 μV/K in the median, and nine in ten by under 70. Our checks add no k-points between the lines that a note describes, so a value can occasionally be off by several times what they show, above all where many bands cross near an edge, as in a supercell."}, "notes": ["Each mass is that of one parabolic band with as many electrons and the same conductivity or Seebeck coefficient. Those are of the electrons alone, and count the undoped crystal's own among them.", "The values without an axis are for grains of all orientations side by side. In so low a symmetry the axes are the conductivity's principal ones, which are found anew at each doping and temperature.", "While one sign of carrier conducts, the coefficient depends on how the relaxation time changes with energy, and not on its length. The second set of values has scattering in proportion to the density of states, which in doped crystals missed measurements by more, nearly always falling short, and sometimes had the wrong sign.", "Doping only moves the Fermi level in the static crystal's bands, which is crude at 10²¹ per cm³. Phonon drag and polarons are left out, and whether the crystal can be so doped or so heated isn't calculated."], "caution": "Some of these results are doubtful; see the notes after them.", "structure": {"cell": {"a": 9.274, "b": 7.69, "c": 8.015, "beta": 102.48}, "sites": [["Zn", "4e", 0.0817, 0.2493, 0.3946], ["Zn", "4e", 0.3888, 0.6002, 0.2232], ["As", "4e", 0.067, 0.7442, 0.8924], ["As", "4e", 0.2377, 0.5127, 0.4329], ["As", "4e", 0.2434, 0.5082, 0.9364], ["As", "4e", 0.3852, 0.5759, 0.7194]], "relaxed_in": "r²SCAN", "starting_structure": "a measured one from the Crystallography Open Database"}, "values": {"net_doping_per_cm3": [1e+18, 1e+19, 1e+20, 1e+21], "seebeck_coefficient_microvolt_per_K": {"300 K": [-281, -114, -74, -37], "600 K": [-407, -231, -143, -69], "900 K": [-507, -341, -203, -94]}, "seebeck_coefficient_with_scattering_by_density_of_states_microvolt_per_K": {"300 K": [-232, -61, 31, -8], "600 K": [-316, -130, 1, -22], "900 K": [-386, -199, -42, -23]}, "seebeck_coefficient_by_axis_microvolt_per_K": {"best conducting": {"300 K": [-282, -118, -87, -41], "600 K": [-422, -248, -165, -74], "900 K": [-528, -368, -226, -97]}, "second": {"300 K": [-279, -111, -55, null], "600 K": [-392, -212, -104, null], "900 K": [-472, -298, -152, -62]}, "third": {"300 K": [-280, -108, -48, -27], "600 K": [-384, -202, -95, -66], "900 K": [-474, -291, -151, -101]}}, "conductivity_over_relaxation_time_1e18_per_ohm_m_s": {"300 K": [0.15, 1.4, 9.3, 50], "600 K": [0.12, 1.1, 8.2, 49], "900 K": [0.094, 0.88, 7.1, 47]}, "conductivity_over_relaxation_time_by_axis_1e18_per_ohm_m_s": {"best conducting": {"300 K": [0.24, 2.2, 17, 130], "600 K": [0.21, 2.0, 16, 120], "900 K": [0.18, 1.7, 15, 110]}, "second": {"300 K": [0.11, 1.0, 6.1, null], "600 K": [0.087, 0.8, 4.9, null], "900 K": [0.059, 0.54, 3.8, 14]}, "third": {"300 K": [0.096, 0.86, 4.4, 9.9], "600 K": [0.073, 0.66, 3.6, 11], "900 K": [0.047, 0.43, 2.8, 12]}}, "undoped_seebeck_coefficient_microvolt_per_K": {"600 K": -172, "900 K": -96}, "undoped_seebeck_coefficient_with_scattering_by_density_of_states_microvolt_per_K": {"600 K": -684, "900 K": -427}, "undoped_seebeck_coefficient_by_axis_microvolt_per_K": {"best conducting": {"600 K": -6, "900 K": -13}, "second": {"600 K": -322, "900 K": -172}, "third": {"600 K": -741, "900 K": -478}}, "undoped_conductivity_over_relaxation_time_1e18_per_ohm_m_s": {"600 K": 0.00062, "900 K": 0.022}, "undoped_conductivity_over_relaxation_time_by_axis_1e18_per_ohm_m_s": {"best conducting": {"600 K": 0.0012, "900 K": 0.046}, "second": {"600 K": 0.0004, "900 K": 0.013}, "third": {"600 K": 0.00025, "900 K": 0.0074}}, "undoped_carriers_of_each_sign_per_cm3": {"600 K": 3200000000000000.0, "900 K": 1.4e+17}, "fermi_level_above_the_conduction_band_bottom_eV": {"300 K": [-0.02, 0.08, 0.26, 0.47], "600 K": [-0.1, 0.03, 0.21, 0.46], "900 K": [-0.24, -0.05, 0.16, 0.44]}, "conductivity_mass_in_electron_masses": {"300 K": [0.19, 0.21, 0.3, 0.56], "600 K": [0.23, 0.25, 0.34, 0.58], "900 K": [0.31, 0.32, 0.4, 0.61]}, "seebeck_mass_in_electron_masses": {"300 K": [0.19, 0.2, 0.55, 1.2], "600 K": [0.26, 0.29, 0.61, 1.2], "900 K": [0.44, 0.47, 0.71, 1.1]}, "highest_power_factor_over_relaxation_time_1e10_W_per_m_K2_s": {"300 K": 9.3, "600 K": 26, "900 K": 45}, "doping_at_that_power_factor_per_cm3": {"300 K": 3e+20, "600 K": 4e+20, "900 K": 5e+20}, "seebeck_coefficient_at_that_power_factor_microvolt_per_K": {"300 K": -68, "600 K": -100, "900 K": -125}, "with_a_coefficient_of_at_least_100_microvolt_per_K": {"highest_power_factor_over_relaxation_time_1e10_W_per_m_K2_s": {"300 K": null}, "doping_at_that_power_factor_per_cm3": {"300 K": null}, "seebeck_coefficient_at_that_power_factor_microvolt_per_K": {"300 K": null}}, "gap_of_these_bands_eV": 0.91}, "ground_state": {"method": "r²SCAN", "program": "dft", "energy_above_hull_meV_per_atom": 0, "magnetic_order": "none"}, "notes_on_the_results": {"notes": ["The bands are r²SCAN's, corrected by a fit to HSE06's own levels at 35 k-points. Near the edges the fit misses a point that is left out of it by about 6 meV, on average.", "The bands have a gap of 0.91 eV, against a gap of 0.50 eV in r²SCAN with spin–orbit coupling. HSE06 was made self-consistent on a thin k-mesh, which can widen a narrow gap by about 0.05 eV.", "Within 0.3 eV of their bottom, the conduction bands have minima at Γ (one valley), at the zone-boundary point k = (0.5, 0, 0) (one valley, 0.20 eV higher) and at the zone-boundary point k = (0.5, 0.5, 0) (one valley, shared by 2 bands, 0.28 eV higher). Here k is in the reciprocal axes of the conventional cell. Valleys with a barrier of under 15 meV between them count as one. Where two bands cross, the interpolation can make the crossing look like a valley.", "The sums count the calculated bands' states within 1.2 eV of the band edges, with BoltzTraP2's limit on the Fermi function's argument (fd._FD_XMAX) set to 60. For the second set, our script finds the mean squared velocity at each energy in bins of 0.005 meV, on up to eight randomly shifted k-meshes.", "BoltzTraP2 interpolated the bands from 1,228 k-points that symmetry leaves distinct, and misses further points near the edges by about 1 meV. The crystal's lattice planes lie up to 9.1 Å apart, so each k-point near a band edge was put on a line of 12 across the zone, at right angles to those planes. As a check, the sums were repeated with lines of half as many, and with a Fourier series that is smoother from one line to the next, each time with other random shifts. That changes the given tables of Seebeck coefficients and conductivities by 5% or less, with a coefficient's size taken as at least 86 μV/K and at most 500. Any that it changes by over 5%, or doesn't give, is null, as is an axis's coefficient wherever its conductivity is. So is any mass or power factor that rests on one, or itself changes by over 10%, or whose best doping isn't settled.", "The undoped crystal's own electrons and holes change the coefficient by 10 μV/K or more up to 10¹⁸ per cm³ at 900 K, and the second set's often at heavier doping and lower temperature too. Those values hang on the gap, and on giving electrons and holes the same relaxation time.", "The undoped values hang on the gap, and the coefficient above all on the assumption that electrons and holes have the same relaxation time. At 600 K they hold only for a perfect crystal, since a real one's defects can outnumber so few carriers. At 300 K so few carriers cross the gap that they aren't given.", "The highest power factor is sought among the dopings of 10¹⁷ to 10²¹ per cm³ that give the coefficient the carriers' own sign, and leave the Fermi level within 0.5 eV of the gap. At 300 K its coefficient is under 100 μV/K in size, so the carriers' own conduction of heat would leave a poor thermoelectric.", "The remaining notes are on the crystal's structure and ground state.", "At its size, the gap in r²SCAN is typically 20 to 40% too narrow, by our tests, and can be under half the real one."]}, "run_times": {"this_property": ["r²SCAN+SOC single point with band energies, 33 runs (24 atoms, 36 k-points): from 43 s (bands at 5 k-points) to 5.7 min (bands at 48 k-points) on 16 vCPUs, summing to 75 min.", "Gaussian-process model of a hybrid's correction to the bands, 3 runs: 2 s each on 4 vCPUs (AMD EPYC), summing to 6 s.", "HSE06+SOC single point with band energies, 5 runs (24 atoms, 8 k-points, bands at 6 k-points, light settings): 4.5 to 5.7 min each on 32 vCPUs (AMD EPYC), summing to 26 min.", "BoltzTraP2, band interpolation and Boltzmann transport, 3 runs (24 atoms, 10 bands): from 19 s (1,228 irreducible k-points) to 43 s (1,087 irreducible k-points) on 4 vCPUs, summing to 1.7 min.", "BoltzTraP2, band interpolation and search for valleys (24 atoms, 10 bands, 418 irreducible k-points): 15 s on 4 vCPUs (Intel Xeon).", "Together these used 34 vCPU-hours."]}}